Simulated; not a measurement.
{"title": "HF breaking the Si–Si chain bond of (*Si)(*SiF)SiF₂, on Si(110), with one F on each top Si atom (after 1 F₂)", "sort": "cleavage of a chain bond", "process": "chemical etching, by neutral molecules or atoms in a vacuum, with no ions, light or solvent", "equation": "(*Si)(*SiF)SiF₂ + HF(g) → (*Si)SiF₃ + *SiHF", "notation": "A star marks an atom that is bound to the rest of the solid, a dot a dangling bond, and (g) one molecule or atom in the gas.", "surface": "Si(110), with one F on each top Si atom. It was made from the H-ended face, with F in place of each H. The surface had already been through (*Si)(*SiF)₂SiF + F₂(g) → (*Si)(*SiF)SiF₂ + *SiF₂. Each earlier step gave the lowest such product that a search found, whatever its barrier.", "molecules": ["HF, hydrogen fluoride"], "series": [{"series": "A molecule breaks one of a surface atom's bonds (the proton's relay: none; the surface: Si(110), with one F on each top Si atom; the site: 1; the bond: to *SiF (a chain bond); the atom's end groups: F₂; the atom's bonds to the solid: 2; the earlier steps: 1 × F₂)", "what_changes": "the etchant", "here": "HF"}, {"series": "A molecule breaks one of a surface atom's bonds (the etchant: HF; the proton's relay: none; the surface: Si(110), with one F on each top Si atom; the site: 1; the atom's end groups: F₂; the atom's bonds to the solid: 2; the earlier steps: 1 × F₂; the kind of bond: one to the solid)", "what_changes": "the bond", "here": "to *SiF (a chain bond)"}, {"series": "A molecule breaks one of a surface atom's bonds (the etchant: HF; the proton's relay: none; the atom's end groups: F₂; the atom's bonds to the solid: 2; the earlier steps: 1 × F₂; the kind of bond: one to the solid)", "what_changes": "the surface and its site, and where an atom has unlike bonds the one that breaks", "here": "Si(110), with one F on each top Si atom; site 1; (*Si)(*SiF)SiF₂; bond to *SiF (a chain bond)"}, {"series": "A molecule breaks one of a surface atom's bonds (the etchant: HF; the proton's relay: none; the surface: Si(110), with one F on each top Si atom; the site: 1; the atom's end groups at first: F; the kind of bond: one to the solid; the earlier steps' gas: F₂)", "what_changes": "the number of earlier steps on that atom, and where an atom has unlike bonds the one that breaks", "here": "1, (*Si)(*SiF)SiF₂, bond to *SiF (a chain bond)"}], "method": {"slab": "The slab was cut from the bulk crystal, with 5 atomic layers and an H-capped back. The lowest layer and its H are held. For this record DFT relaxed all but the 24 held atoms of the slab's 86 (Si₆₀H₁₂F₁₄), in a periodic cell of 11.53 by 10.87 Å at 90° (1.25 nm²) that is 25 Å high. The cell's sides and the held atoms' places were set beforehand, with our DFT code, another plane-wave PAW code.", "dft": "Plane-wave PAW DFT in VASP 6.6.1, with a cutoff of 500 eV, a 2×2 mesh of k-points shifted from Γ by 0.5 and 0.5 of a step, Gaussian smearing of 0.01 eV and a dipole correction. Each gas is one molecule in a box, at the same cutoff. The PAW datasets are VASP's F_GW_new, H_GW and Si, whose projectors are applied in real space on slabs. Structures were converged on r²SCAN+rVV10's own forces, to 0.03 eV/Å unless a doubt says otherwise, by our optimiser, in which a learned potential only chooses the next point. Each energy is then a single point from a fresh start, with its total moment held at a whole number. Where a closed shell on a slab had orbitals that polarise easily, or a narrow gap, a start with opposed moments was tried too, and a triplet if that won, if the gap was narrow or, in r²SCAN+rVV10, if one atom had filled and empty levels close together. A molecule with a small gap was tried at other total moments. Other methods began from r²SCAN+rVV10's moments, and on a slab kept an open shell's total. The lowest state is given, and that search can miss a lower one. The values in HSE06-D3(BJ), rev-vdW-DF2 and RPBE are such single points on r²SCAN+rVV10's structures, and not those methods' own minima or saddles. RPBE has no dispersion term, so can put a state that dispersion binds, as it does a large adsorbed molecule, far too high. Short launches in RPBE start each run, seed its spins, and print the charges of r²SCAN+rVV10's orbitals, which they then hold still. Their energies and forces, of which VASP can warn, aren't used. HSE06's exact exchange is on VASP's coarser grid (PRECFOCK = Fast), which by an estimate puts about 1% of such cases off by 0.02 to 0.05 eV, or over 10% of a small value.", "search": "Paths were searched with the potential PET-MAD (PET-MAD-S 1.6, learned from r²SCAN without spin), with D3(BJ) added. From 1 choice of reacting atoms it relaxed 97 poses with the bonds half made, tried to climb from 3 of them to saddles, and drove the bonds from 10 other starts, and found 5 paths, repeats included. 2 of the lowest paths were then tried in DFT. The record gives one that runs downhill from the gas if there is one, and otherwise the lowest, preferring those without side reactions. Each saddle has a negative curvature in DFT, and was followed down on both sides. A lower path, or another reaction altogether, may exist. Any barrier between the gas and the path's start wasn't searched for in DFT. Beside those counts, a second search from 23 new starts, with another learned potential, offered DFT one further path. The path that is given came from it. The lowest product was also sought by a second search, from new starts.", "clusters": "A value “on a cluster” is the slab's in HSE06-D3(BJ), plus the named method's less HSE06-D3(BJ)'s on H13F5Si6, which is cut from each structure around the reacting atoms, with H on its 12 cut bonds. A gas is its own cluster. Those runs are PySCF's, all-electron and scalar-relativistic (X2C), with density fitting and no counterpoise correction. The functionals are in x2c-TZVPPall with added diffuse functions, and the VV10 and rVV10 terms are evaluated on densities that were converged without them. CCSD(T) is on restricted Hartree–Fock orbitals in x2c-TZVPPall, with a frozen core, and without the empty natural orbitals that MP2 and HSE06 hardly fill. MP2 adds those orbitals and the step to x2c-QZVPPall with diffuse functions, without extrapolating. Whatever the cluster leaves out, such as most of a molecule's binding by dispersion, stays the hybrid's. As a test of the cut, the change from r²SCAN+rVV10 to HSE06-D3(BJ) in the barrier differs by 0.02 eV between cluster and slab, or 1% of that value. In six steps of deposition, ωB97M-V's values on a cluster lay a mean 0.07 eV (6%) from its values on the whole slab in our DFT code, mostly binding more, and 0.19 eV (25%) for one adsorption.", "zero_point_terms": "They are harmonic, from the vibrations of 10 atoms at and around the reacting bonds, with all the others held. DFT's are from central differences of 0.03 Å, which soften the turning of an X–H, so that a free H₂'s or HF's reads up to about 200i cm⁻¹. "}, "known_errors": ["Where 17 saddles from the same search were set against experiments, mostly for small molecules on silicon and metals, r²SCAN+rVV10's energy from the gas was off by 0.38 eV on average (70% of their mean size), and too low in 16. Against seven measured activation energies of eliminations from silanes, halodisilanes and germanes in the gas, r²SCAN+rVV10 with zero-point terms was off by 0.18 eV on average (8%), and missed our mark on the changes between like reactions (0.28 eV off, or about 100% of their mean size). On those molecules ωB97M-V (7%) and CCSD(T) (5%) met our marks. The highest step of one atom's removal didn't predict the measured activation energies of eight whole etches of Si and SiO₂, and missed our mark. Three of those, all by halogens or their atoms, had a stage for which no path to a stable product was found, and the other five were off by 0.8 eV on average (about 80%). These checks, and any counts of repeated searches, are from calculations in our DFT code, another code. The quickest 26 of 28 steps that were searched afresh in both codes had the same sort of outcome, though in one a search found only a part of the path. Their r²SCAN+rVV10 barriers and other energies differed by a mean 0.018 eV (under 2%), and by at most 0.05 eV but for two reaction energies (0.13 and 0.28 eV), whose searches probably found different products. The other 2 weren't compared.", "In a random 44 steps with a whole barrier, a harder search from another seed moved that by a mean 0.04 eV (3%), and lowered no highest saddle by over 0.05 eV, but in two it found only a barrier 0.3 or 0.5 eV (5 or 48%) higher. Of eight with a partial or stray path, it lowered one by 1.05 eV (75% of those barriers' mean). Of 11 with no barrier, it gave a saddle in one. ", "Energies are electronic ones, extrapolated to no smearing, with no zero-point, thermal or entropy terms and no spin–orbit coupling. They hold for this slab and coverage, and the slab's size wasn't varied for this case.", "A surface that earlier steps prepared may not be in its lowest form. ", "An earlier step can leave the site far uphill, by up to 4 eV on diamond and SiC and about 1 eV on H-ended (110) faces of Si and Ge. The next step can relieve that strain, which may then be half or more of its reaction energy."], "reacting_bonds": {"mechanism_searched": "The reacting Si atom gains F, and the Si atom from which it parts gains H.", "site_and_mechanism": "directly", "bonds_to_form": ["Si49–F87", "Si56–H88"], "bonds_to_break": ["F87–H88", "Si49–Si56"]}, "outcome": "One saddle was found on the path.", "values": [{"quantity": "barrier", "definition": "The energy of the saddle less that of the path's start.", "eV": {"r²SCAN+rVV10": 1.51, "CCSD(T) on a cluster": 1.86, "HSE06-D3(BJ)": 1.67, "rev-vdW-DF2": 1.46, "RPBE": 1.63, "ωB97M-V on a cluster": 1.74}, "agreement": "The slab's 3 methods with dispersion span 0.21 eV, or 14% of r²SCAN+rVV10's value.", "zero_point_term_to_add_eV": {"r²SCAN+rVV10": -0.1}}, {"quantity": "saddle's energy from the gas", "definition": "The energy of the saddle less that of the reactants apart. It's negative where the saddle lies below the gas's level.", "eV": {"r²SCAN+rVV10": 1.19, "CCSD(T) on a cluster": 1.64, "HSE06-D3(BJ)": 1.46, "rev-vdW-DF2": 1.23, "RPBE": 1.67, "ωB97M-V on a cluster": 1.47}, "agreement": "The slab's 3 methods with dispersion agree on the sign, and span 0.27 eV, or 23% of r²SCAN+rVV10's value. RPBE, without dispersion, has the same sign as r²SCAN+rVV10.", "zero_point_term_to_add_eV": {"r²SCAN+rVV10": -0.04}}, {"quantity": "reverse barrier", "definition": "The energy of the saddle less that of the path's end.", "eV": {"r²SCAN+rVV10": 2.33, "CCSD(T) on a cluster": 2.76, "HSE06-D3(BJ)": 2.36, "rev-vdW-DF2": 2.09, "RPBE": 1.92, "ωB97M-V on a cluster": 2.62}, "agreement": "The slab's 3 methods with dispersion span 0.27 eV, or 12% of r²SCAN+rVV10's value.", "zero_point_term_to_add_eV": {"r²SCAN+rVV10": -0.11}}, {"quantity": "largest rise", "definition": "Each method's own largest rise from one state to a later one, between the reactants and the products, among the states that it calculated. In r²SCAN+rVV10 it's from the path's start to the saddle.", "eV": {"r²SCAN+rVV10": 1.51, "CCSD(T) on a cluster": 1.86, "HSE06-D3(BJ)": 1.67, "rev-vdW-DF2": 1.46, "RPBE": 1.67, "ωB97M-V on a cluster": 1.74}, "agreement": "The slab's 3 methods with dispersion span 0.21 eV, or 14% of r²SCAN+rVV10's value.", "zero_point_term_to_add_eV": {"r²SCAN+rVV10": -0.1}}, {"quantity": "adsorption energy", "definition": "The energy of the path's start less that of the reactants apart. It's negative where the gas binds, before it reacts. Only places near the reacting sites were searched.", "eV": {"r²SCAN+rVV10": -0.32, "CCSD(T) on a cluster": -0.23, "HSE06-D3(BJ)": -0.21, "rev-vdW-DF2": -0.24, "RPBE": 0.03, "ωB97M-V on a cluster": -0.27}, "agreement": "The slab's 3 methods with dispersion agree on the sign, and span 0.11 eV, or 34% of r²SCAN+rVV10's value.", "zero_point_term_to_add_eV": {"r²SCAN+rVV10": 0.06}}, {"quantity": "reaction energy", "definition": "The energy of the path's end less that of the reactants apart. It's negative where the step releases energy. The product is the minimum in which this path ends, and may not be the lowest.", "eV": {"r²SCAN+rVV10": -1.14, "CCSD(T) on a cluster": -1.13, "HSE06-D3(BJ)": -0.91, "rev-vdW-DF2": -0.87, "RPBE": -0.26, "ωB97M-V on a cluster": -1.16}, "agreement": "The slab's 3 methods with dispersion agree on the sign, and span 0.27 eV, or 24% of r²SCAN+rVV10's value. RPBE, without dispersion, has the same sign as r²SCAN+rVV10.", "zero_point_term_to_add_eV": {"r²SCAN+rVV10": 0.07}}], "rate_constants": {"about": "log₁₀ of rates in s⁻¹ over one saddle at one site, by harmonic transition-state theory. Each takes its method's energies, and r²SCAN+rVV10's quantum vibrations of the atoms that the zero-point terms cover, with those under 50 cm⁻¹ raised to that. The spread is that of the methods with dispersion. It isn't the whole error, since tunnelling, other paths, anharmonic motion and the other atoms' entropy are left out. None is given where a barrier is too low for the theory, or from a molecule that the method binds by under 3kT. They haven't been checked against measurements, and aren't rates of growth or etching.", "tables": [{"of": "From the gas over the saddle. It's for a free site and an ideal gas at 1 Torr, and holds while adsorbed molecules mostly desorb again. None is given where they would mostly fill the site. ", "rates": [{"celsius": 25, "log10_per_second": {"r²SCAN+rVV10": -16.7, "CCSD(T) on a cluster": -24.2, "HSE06-D3(BJ)": -21.1, "rev-vdW-DF2": -17.3, "RPBE": -24.7, "ωB97M-V on a cluster": -21.3}, "spread_in_decades": 7.5}, {"celsius": 250, "log10_per_second": {"r²SCAN+rVV10": -8.4, "CCSD(T) on a cluster": -12.7, "HSE06-D3(BJ)": -11.0, "rev-vdW-DF2": -8.8, "RPBE": -13.0, "ωB97M-V on a cluster": -11.1}, "spread_in_decades": 4.3}, {"celsius": 600, "log10_per_second": {"r²SCAN+rVV10": -4.0, "CCSD(T) on a cluster": -6.5, "HSE06-D3(BJ)": -5.5, "rev-vdW-DF2": -4.2, "RPBE": -6.7, "ωB97M-V on a cluster": -5.6}, "spread_in_decades": 2.5}]}, {"of": "From the path's start over the saddle. The molecule can desorb instead, so this doesn't rank gases by how readily they react. ", "rates": [{"celsius": 25, "log10_per_second": {"r²SCAN+rVV10": -12.0, "CCSD(T) on a cluster": -17.9, "HSE06-D3(BJ)": -14.6, "rev-vdW-DF2": -11.1, "RPBE": null, "ωB97M-V on a cluster": -15.8}, "spread_in_decades": 6.8}, {"celsius": 250, "log10_per_second": {"r²SCAN+rVV10": -1.8, "CCSD(T) on a cluster": -5.2, "HSE06-D3(BJ)": -3.3, "rev-vdW-DF2": -1.4, "RPBE": null, "ωB97M-V on a cluster": -4.0}, "spread_in_decades": 3.8}, {"celsius": 600, "log10_per_second": {"r²SCAN+rVV10": 3.5, "CCSD(T) on a cluster": null, "HSE06-D3(BJ)": null, "rev-vdW-DF2": null, "RPBE": null, "ωB97M-V on a cluster": null}}]}, {"of": "Backwards from the path's end over the saddle. ", "rates": [{"celsius": 25, "log10_per_second": {"r²SCAN+rVV10": -24.7, "CCSD(T) on a cluster": -32.0, "HSE06-D3(BJ)": -25.2, "rev-vdW-DF2": -20.7, "RPBE": -17.8, "ωB97M-V on a cluster": -29.6}, "spread_in_decades": 11.3}, {"celsius": 250, "log10_per_second": {"r²SCAN+rVV10": -8.3, "CCSD(T) on a cluster": -12.5, "HSE06-D3(BJ)": -8.6, "rev-vdW-DF2": -6.0, "RPBE": -4.4, "ωB97M-V on a cluster": -11.1}, "spread_in_decades": 6.5}, {"celsius": 600, "log10_per_second": {"r²SCAN+rVV10": 0.5, "CCSD(T) on a cluster": -2.0, "HSE06-D3(BJ)": 0.3, "rev-vdW-DF2": 1.9, "RPBE": 2.9, "ωB97M-V on a cluster": -1.2}, "spread_in_decades": 3.9}]}]}, "notes": ["A separate search over sites and conformers found no product of this equation alone that lies more than 0.05 eV below this path's."], "states": {"about": "All of these are r²SCAN+rVV10's, unless a key names another method. An atom's number is its place in the cell, and a bonded neighbour is any atom within about 1.3 times the sum of the covalent radii, which at a saddle can be a mere contact. Energies count from the surface before the step, with any arriving gas far away. An imaginary wavenumber is from DFT's curvature along a direction that the optimiser's model gave, so its size is roughly a lower limit. Stiff vibrations are the harmonic ones above 1300 cm⁻¹, of the atoms around the reacting bonds alone. A slab's gap and edges are those of the whole thin slab at its k-points, surface states and underside included, so they aren't the material's own. Those points omit Γ, so they can overstate even the slab's gap, and serve only to compare states. Where a molecule has no bound empty level, its LUMO is a state of its box. The dipole is the whole cell's, and is positive where its positive end is on top. Bader's charges are left out where their basins were doubtful, and on a slab with covalent bonds between like atoms, where their signs can mislead. Hirshfeld's are on another scale, and are usually several times smaller. ", "in_order": [{"state": "the surface before the step", "is": "a minimum", "lengths_Å": {"Si49–Si56": 2.36}, "bonded_neighbours_Å": {"Si49": "F73 1.59, F85 1.60, Si46 2.34, Si56 2.36", "Si56": "F80 1.60, Si53 2.36, Si49 2.36, Si38 2.36"}, "hirshfeld_charges_e": {"Si49": 0.32, "Si56": 0.19}, "gap_eV": {"r²SCAN+rVV10": 2.02, "HSE06-D3(BJ)": 2.45}, "band_edges_from_the_vacuum_eV": {"r²SCAN+rVV10": {"highest_filled": -7.08, "lowest_empty": -5.07}, "HSE06-D3(BJ)": {"highest_filled": -7.45, "lowest_empty": -4.99}}, "dipole_e_Å": -1.25}, {"state": "the arriving gas", "is": "a molecule of HF", "lengths_Å": {"F87–H88": 0.92}, "stiff_vibrations_per_cm": [4055], "bonded_neighbours_Å": {"F87": "H88 0.92", "H88": "F87 0.92"}, "hirshfeld_charges_e": {"F87": -0.22, "H88": 0.22}, "homo_lumo_gap_eV": {"r²SCAN+rVV10": 9.72, "HSE06-D3(BJ)": 10.73}}, {"state": "the path's start", "is": "a minimum", "energy_eV": -0.32, "lengths_Å": {"Si49–F87": 2.79, "Si56–H88": 2.87, "F87–H88": 0.93, "Si49–Si56": 2.36}, "stiff_vibrations_per_cm": [3920], "bonded_neighbours_Å": {"Si49": "F73 1.59, F85 1.60, Si46 2.35, Si56 2.36", "Si56": "F80 1.62, Si53 2.36, Si38 2.36, Si49 2.36", "F87": "H88 0.93", "H88": "F87 0.93"}, "hirshfeld_charges_e": {"Si49": 0.31, "Si56": 0.17, "F87": -0.17, "H88": 0.19}, "gap_eV": {"r²SCAN+rVV10": 2.02, "HSE06-D3(BJ)": 2.45}, "dipole_e_Å": -1.18}, {"state": "the saddle", "is": "a saddle", "energy_eV": 1.19, "lengths_Å": {"Si49–F87": 1.84, "Si56–H88": 1.84, "F87–H88": 1.16, "Si49–Si56": 2.65}, "angles_deg": {"H88–F87–Si49": 70, "Si56–Si49–F87": 81, "F87–H88–Si56": 167, "Si49–Si56–H88": 43}, "imaginary_wavenumber_per_cm": 986, "stiff_vibrations_per_cm": [1729], "bonded_neighbours_Å": {"Si49": "F73 1.60, F85 1.61, F87 1.84, F86 2.12, H88 1.80, Si46 2.48, Si56 2.65", "Si56": "F80 1.62, H88 1.84, Si53 2.32, Si38 2.36, Si49 2.65", "F87": "H88 1.16, Si49 1.84", "H88": "F87 1.16, Si49 1.80, Si56 1.84"}, "hirshfeld_charges_e": {"Si49": 0.35, "Si56": 0.17, "F87": -0.1, "H88": 0.07}, "gap_eV": {"r²SCAN+rVV10": 2.0, "HSE06-D3(BJ)": 2.45}, "dipole_e_Å": -1.23, "other_bonds_since_the_reactants": "Si49–F86 formed"}, {"state": "the path's end", "is": "a minimum", "energy_eV": -1.14, "lengths_Å": {"Si49–F87": 1.58, "Si56–H88": 1.48, "F87–H88": 2.4, "Si49–Si56": 3.52}, "stiff_vibrations_per_cm": [2163], "bonded_neighbours_Å": {"Si49": "F85 1.58, F87 1.58, F73 1.59, Si46 2.39", "Si56": "H88 1.48, F80 1.59, Si38 2.30, Si53 2.32", "F87": "Si49 1.58", "H88": "Si56 1.48"}, "hirshfeld_charges_e": {"Si49": 0.47, "Si56": 0.22, "F87": -0.14, "H88": -0.11}, "gap_eV": {"r²SCAN+rVV10": 1.99, "HSE06-D3(BJ)": 2.43}, "dipole_e_Å": -1.23}]}, "structures": {"about": "Positions in Å of the reacting groups and the atoms that hold them, with the vacuum along +z. The minima and saddles are r²SCAN+rVV10's. The slab is periodic in its plane, so two bonded atoms may be printed a cell apart.", "the path's start": "Si38 3.88 6.76 12.95; Si46 5.72 2.66 12.93; Si49 5.38 3.62 15.05; Si53 1.91 4.10 14.88; Si56 3.86 5.42 14.89; F73 4.52 2.51 15.81; F80 3.87 6.46 16.14; F85 6.79 3.52 15.79; F86 6.64 5.96 15.76; F87 4.92 4.57 17.62; H88 4.75 5.48 17.63", "the saddle": "Si38 3.90 6.73 12.94; Si46 5.68 2.80 13.09; Si49 5.52 3.64 15.41; Si53 1.84 4.04 14.83; Si56 3.66 5.48 14.93; F73 4.55 2.44 15.83; F80 3.36 6.66 16.00; F85 6.99 3.13 15.79; F86 6.53 5.50 15.28; F87 5.36 4.36 17.10; H88 4.64 4.89 16.37", "the path's end": "Si38 3.76 6.92 12.85; Si46 5.81 2.61 13.16; Si49 5.86 2.88 15.53; Si53 1.83 4.11 14.84; Si56 3.68 5.50 14.66; F73 5.69 1.36 15.98; F80 4.01 6.26 16.02; F85 7.22 3.24 16.25; F86 6.44 5.39 15.38; F87 4.69 3.59 16.31; H88 4.74 4.61 14.13"}, "run_times": ["search for the lowest product with the learned potential PET-MAD and D3(BJ), 2 runs (86 to 88 atoms): 222 to 288 s each on 16 vCPUs (AMD EPYC).", "relaxations with the learned potential PET-MAD and D3(BJ) (86 atoms): 200 s on 8 vCPUs (AMD EPYC).", "search for the step's paths with the learned potential PET-MAD and D3(BJ) (88 atoms): 2,371 s on 16 vCPUs (AMD EPYC).", "starts for a second search with the learned potential PET-MAD and D3(BJ) (88 atoms): 328 s on 8 vCPUs (AMD EPYC).", "searches for saddles and their ends with a learned potential, and not DFT (88 atoms): 112 s on one shared H100.", "single points on a second search's paths with the learned potential PET-MAD and D3(BJ) (88 atoms): 34 s on 4 vCPUs (AMD EPYC).", "first guesses at the step's saddles with the learned potential PET-MAD and D3(BJ) (88 atoms): 311 s on 16 vCPUs (AMD EPYC).", "relaxations with a learned potential, and not DFT (88 atoms): 31 s on one shared H100.", "checks of the proposed structures with the learned potential PET-MAD and D3(BJ) (88 atoms): 26 s on 8 vCPUs (AMD EPYC).", "single points of a molecule or a capped cluster in HSE06-D3(BJ), ωB97M-V, r²SCAN+rVV10, in a triple-zeta basis, in PySCF, 2 runs (2 to 22 atoms): 10 to 207 s each on 8 vCPUs (AMD EPYC).", "CCSD(T) of a molecule or a capped cluster in a triple-zeta basis, with MP2 in a quadruple-zeta one, in PySCF (22 atoms): 2,126 s on 16 vCPUs (AMD EPYC).", "CCSD(T) of a molecule or a capped cluster in a triple-zeta basis, with MP2 in a quadruple-zeta one, in PySCF (2 atoms): 10 s on 8 vCPUs (AMD EPYC).", "single points of a molecule or a capped cluster in HSE06-D3(BJ), ωB97M-V, r²SCAN+rVV10, in a triple-zeta basis, in PySCF, 3 runs (24 atoms): 152 to 222 s each on 16 vCPUs (AMD EPYC, Intel Xeon).", "CCSD(T) of a molecule or a capped cluster in a triple-zeta basis, with MP2 in a quadruple-zeta one, in PySCF, in which at least one calculation stopped for want of memory, 3 runs (24 atoms): 71 to 73 s each on 16 vCPUs (AMD EPYC).", "CCSD(T) of a molecule or a capped cluster in a triple-zeta basis, with MP2 in a quadruple-zeta one, in PySCF, 3 runs (24 atoms): 1,235 to 2,356 s each on 32 vCPUs (AMD EPYC, Intel Xeon)."]}